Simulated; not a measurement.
{"material": "amorphous W₅₀Ir₄₀Au₁₀", "nominal_atomic_percent": {"Au": 10.0, "Ir": 40.0, "W": 50.0}, "how_its_cells_were_made": "The learned potential PET-MAD-S 1.6 cooled 6 melts of about 100 atoms (starting temperature 2600 to 2900 K) at 21 to 190 K/ps, with its pressure corrected to DFT's, to 45% of their starting temperature, and then to 300 K in a few ps. VASP, in r²SCAN at one k-point, without spin, then relaxed each glass's atoms and volume at 0 K. So fast a quench leaves more disorder than a real glass has, and the composition may really crystallise or unmix.", "cell": "Number 4 of 6. One cell's values scatter about the glass's.", "atoms_in_the_cell": {"Au": 10, "Ir": 40, "W": 50}, "structure": {"method": "A learned potential's quench, relaxed in r²SCAN by VASP.", "cubic_cell_side_angstrom": 11.695, "positions_angstrom": {"Au": [[7.59, 7.51, 7.34], [0.33, 6.19, 6.52], [0.45, 1.17, 6.74], [9.52, 6.21, 5.42], [8.71, 2.09, 9.84], [10.01, 8.8, 7.64], [11.27, 3.91, 5.35], [2.9, 0.12, 6.18], [2.75, 1.72, 8.62], [7.65, 1.44, 6.83]], "Ir": [[4.56, 8.07, 4.3], [2.43, 5.73, 8.07], [10.61, 3.96, 10.2], [6.0, 7.28, 2.16], [2.29, 3.47, 6.29], [10.77, 7.46, 0.93], [4.8, 9.96, 2.18], [4.11, 5.47, 2.88], [4.64, 0.27, 10.0], [3.77, 2.94, 3.87], [5.66, 1.34, 4.88], [6.34, 4.94, 7.0], [4.5, 9.56, 6.68], [9.56, 4.26, 3.18], [0.1, 10.49, 9.27], [7.87, 8.83, 9.99], [8.76, 7.06, 2.84], [9.87, 1.57, 5.23], [10.8, 1.55, 0.18], [5.99, 4.18, 4.48], [10.05, 9.77, 3.03], [2.19, 10.5, 1.76], [7.83, 2.24, 3.49], [6.25, 0.43, 2.35], [10.11, 2.93, 7.61], [1.36, 1.86, 4.32], [8.47, 2.87, 1.05], [4.6, 2.9, 11.06], [7.41, 10.24, 6.76], [11.46, 8.35, 4.91], [0.13, 3.8, 1.44], [9.17, 6.29, 10.02], [4.79, 7.06, 7.55], [10.19, 10.62, 5.65], [5.43, 8.02, 11.3], [8.97, 9.39, 0.65], [2.68, 4.94, 10.66], [4.71, 4.71, 9.09], [2.26, 9.73, 4.46], [2.88, 3.6, 1.35]], "W": [[6.59, 10.5, 0.17], [8.32, 4.48, 8.46], [3.43, 7.88, 1.63], [3.74, 5.41, 5.58], [5.52, 9.41, 8.97], [10.51, 8.56, 10.31], [11.48, 1.44, 9.41], [1.43, 2.75, 11.0], [0.41, 6.09, 10.47], [0.81, 7.94, 8.55], [3.53, 0.36, 3.45], [8.54, 8.66, 4.93], [1.32, 8.8, 11.33], [1.35, 1.33, 1.69], [4.72, 2.92, 6.66], [9.8, 0.1, 7.9], [10.56, 1.89, 2.82], [0.86, 10.01, 6.8], [4.93, 5.47, 0.3], [8.13, 11.51, 4.33], [7.09, 4.28, 10.96], [7.25, 11.5, 9.14], [3.75, 9.94, 11.34], [6.59, 6.71, 4.86], [1.64, 4.37, 3.56], [8.33, 3.81, 5.54], [11.38, 6.09, 3.21], [5.72, 10.49, 4.68], [6.74, 1.31, 11.47], [0.34, 11.29, 3.9], [6.11, 2.56, 8.95], [2.56, 7.89, 6.46], [5.52, 2.96, 1.87], [9.4, 11.23, 10.62], [8.8, 0.19, 1.65], [1.78, 0.03, 10.9], [6.44, 6.44, 9.6], [5.26, 0.29, 7.45], [0.8, 3.79, 8.38], [0.72, 8.61, 2.49], [1.64, 6.12, 1.1], [3.97, 0.82, 0.92], [7.34, 9.41, 2.73], [9.74, 5.16, 0.66], [7.18, 4.94, 2.29], [2.75, 10.12, 8.83], [7.81, 7.02, 0.36], [11.35, 10.6, 0.77], [2.15, 6.99, 3.98], [3.3, 7.57, 9.8]]}}, "density": {"method": "The volume that VASP's r²SCAN gave after the learned potential's quench.", "known_error": "Against 31 measured amorphous metals it was 3% high on average, and its root-mean-square error in a change was 9%.", "g_per_cm3": 19.6}, "resistivity": {"method": "Calculated by the Kubo–Greenwood formula, in r²SCAN without spin, by our plane-wave PAW DFT code, at 500 eV on a shifted 3×3×3 mesh. The formula's delta function is broadened to a half-width of 0.1 eV at 1/e of its height. The conductivity is averaged over the axes. The structure is VASP's relaxed one, with no thermal motion, so the temperature enters only by the Fermi function. Spin–orbit coupling, localisation beyond the cell, and a real sample's impurities, voids and surfaces are left out.", "known_error": "It narrowly missed our bar on 93 measured amorphous metals with under 40% of Mn, Fe and Co. It was about 10% low on average, and the root-mean-square error of the logarithm was 26% (32% among films), against 53% for one constant. By a split made afterwards, the 71 that are based on transition metals give 21% against 28%, with 83% of clearly different pairs in the right order, where our bar is 85%. All ten that measure over 300 µΩ cm came out at 0.4 to 0.7 of that. Only one of the 93 held nitrogen, and none was a boride or phosphide of an early transition metal.", "cautions": ["Some of these results are doubtful; see the notes after them."], "at_300_k_microohm_cm": 161.0, "at_other_broadenings_microohm_cm": {"0.05 eV": 168.0, "0.2 eV": 156.0, "0.4 eV": 147.0}, "notes_on_the_results": {"cautions": ["In this cell, Bragg reflections are stronger than in most of our glasses, and such partial order can lower the resistivity.", "In this cell, the program found no broadening at which the conductivity is level at 300 K.", "Among the checked alloys that were calculated at 100 to 200 µΩ cm, one constant did as well as this method (22%), so a small difference from another such alloy may not be real."]}}, "density_of_states": {"method": "Our sums over the same levels, in r²SCAN without spin, by our plane-wave PAW DFT code, each broadened by exp(−x²/s²) with s = 0.15 eV, and counting both spins.", "known_error": "It wasn't checked against measurements. A measured Sommerfeld coefficient is larger than the bare one, by the electrons' coupling to vibrations and spins.", "at_the_fermi_level_per_ev_and_atom": 0.65}, "run_times": ["r²SCAN ground state and Kubo–Greenwood sums in our DFT code (100 atoms): 403 s on 16 vCPUs (AMD EPYC)."]}